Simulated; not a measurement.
{"formula": "C10H8N6O7", "space_group": "P-1", "property": "relaxed structure and formation energy", "method": {"name": "r²SCAN+rVV10", "program": "dft", "known_error": "On molecular and organic crystals with hydrogen in our tests, none with a Hubbard U, it put 14 formation energies 0.1 eV per atom below their measured enthalpies, and made volumes 5% too small, on average. Its competing phases and elements may have used any of our builds. Put on one zero, their energies agreed within 0.13 meV per atom in nine of ten, but about one magnetic run in fifty ended in another state."}, "notes": ["The hull is built from a list of measured and predicted phases of these elements, in the same method. Most of those were relaxed by a learned potential and then loosely by DFT, which in a few left the potential's cell as it was.", "The formation energy leaves out zero-point energy, which matters with so much hydrogen, and in our tests those of compounds rich in N–H bonds lay 0.06 to 0.19 eV per atom below their measured enthalpies.", "The cohesive energy is relative to free atoms, and not to free molecules.", "An organic compound can lie far above the hull and still keep, since its bonds change only over high barriers.", "The groups are judged by their atoms' distances, and leave out bonds to metals.", "A label such as C1 counts that element's sites, in the structure's order.", "The formation energy is relative to graphite, H₂ molecules, O₂ molecules and N₂ molecules.", "Our list of phases has no other structure of this formula, so none was compared."], "caution": "Some of these results are doubtful; see the notes after them.", "structure": {"cell": {"a": 5.689, "b": 7.87, "c": 13.555, "alpha": 86.99, "beta": 83.24, "gamma": 86.31}, "sites": [["C", "2i", 0.0476, 0.1029, 0.2943], ["C", "2i", 0.0893, 0.5064, 0.8013], ["C", "2i", 0.1099, 0.6656, 0.3411], ["C", "2i", 0.1101, 0.5805, 0.1721], ["C", "2i", 0.0962, 0.4179, 0.6318], ["C", "2i", 0.136, 0.1157, 0.1934], ["C", "2i", 0.1582, 0.9791, 0.6827], ["C", "2i", 0.1697, 0.0258, 0.853], ["C", "2i", 0.1928, 0.5031, 0.7028], ["C", "2i", 0.2277, 0.6722, 0.2402], ["H", "2i", 0.1361, 0.1565, 0.3505], ["H", "2i", 0.1684, 0.5729, 0.8559], ["H", "2i", 0.1823, 0.4152, 0.5564], ["H", "2i", 0.1932, 0.079, 0.9945], ["H", "2i", 0.2466, 0.9967, 0.6079], ["H", "2i", 0.2979, 0.1796, 0.1699], ["H", "2i", 0.4101, 0.1149, 0.7393], ["H", "2i", 0.4171, 0.1618, 0.9042], ["O", "2i", 0.0746, 0.7697, 0.4975], ["O", "2i", 0.2262, 0.4389, 0.029], ["O", "2i", 0.2762, 0.7101, 0.0265], ["O", "2i", 0.3971, 0.8146, 0.4014], ["O", "2i", 0.4138, 0.7452, 0.2122], ["O", "2i", 0.501, 0.4115, 0.411], ["O", "2i", 0.4843, 0.6682, 0.7405], ["N", "2i", 0.0312, 0.0558, 0.1218], ["N", "2i", 0.201, 0.7548, 0.4179], ["N", "2i", 0.2128, 0.5765, 0.0687], ["N", "2i", 0.2621, 0.0436, 0.7556], ["N", "2i", 0.2763, 0.0885, 0.923], ["N", "2i", 0.4053, 0.5918, 0.6752]], "relaxed_in": "r²SCAN+rVV10", "before_relaxation": {"source": "a measured one from the Crystallography Open Database", "space_group": "P-1", "cell": {"a": 5.88, "b": 8.003, "c": 13.811, "alpha": 88.02, "beta": 82.32, "gamma": 88.74}, "sites": [["C", "2i", 0.0334, 0.1121, 0.2926], ["C", "2i", 0.0957, 0.4959, 0.8022], ["C", "2i", 0.0995, 0.6747, 0.339], ["C", "2i", 0.1043, 0.5888, 0.1731], ["C", "2i", 0.1064, 0.4079, 0.6347], ["C", "2i", 0.1247, 0.1225, 0.1934], ["C", "2i", 0.1679, 0.9717, 0.6846], ["C", "2i", 0.1718, 0.0254, 0.8523], ["C", "2i", 0.201, 0.4916, 0.7054], ["C", "2i", 0.2209, 0.6792, 0.2408], ["H", "2i", 0.1076, 0.1609, 0.3415], ["H", "2i", 0.1612, 0.556, 0.8494], ["H", "2i", 0.1809, 0.4069, 0.5693], ["H", "2i", 0.201, 0.078, 0.9805], ["H", "2i", 0.2382, 0.9817, 0.6186], ["H", "2i", 0.2654, 0.1791, 0.1762], ["H", "2i", 0.396, 0.1, 0.7444], ["H", "2i", 0.4, 0.154, 0.9016], ["O", "2i", 0.0778, 0.7607, 0.4974], ["O", "2i", 0.2234, 0.4461, 0.032], ["O", "2i", 0.2799, 0.7139, 0.0287], ["O", "2i", 0.3751, 0.8324, 0.3999], ["O", "2i", 0.4101, 0.7484, 0.2138], ["O", "2i", 0.4863, 0.4288, 0.4051], ["O", "2i", 0.4859, 0.6632, 0.7418], ["N", "2i", 0.0274, 0.0585, 0.1222], ["N", "2i", 0.1908, 0.7613, 0.4166], ["N", "2i", 0.2118, 0.5831, 0.071], ["N", "2i", 0.2667, 0.0406, 0.7568], ["N", "2i", 0.2723, 0.0923, 0.9213], ["N", "2i", 0.4142, 0.5812, 0.6784]]}}, "values": {"formation_energy_eV_per_atom": -0.172, "energy_above_hull_meV_per_atom": 488, "cohesive_energy_eV_per_atom": 4.83, "band_gap_eV": 1.97, "gap_is_direct": false, "least_direct_gap_eV": 2.19, "density_g_per_cm3": 1.79, "volume_Å3_per_atom": 9.69, "magnetic_order": "none", "covalent_groups_of_non_metals_per_formula_unit": {"C4H6N3": 1, "C6H2N3O7": 1}, "dimensions_of_bonding": 0, "is_polar": false, "nearest_neighbours_Å": {"H–N": 1.02, "C–H": 1.08, "O–N": 1.22, "C–O": 1.25, "C–N": 1.32, "C–C": 1.36}, "neighbours": {"C1, C2 and C5": "1 H at 1.08 Å and 2 C at 1.36 to 1.40 Å (C–C–C 116 to 119°)", "C3, C4 and C9": "2 C at 1.36 to 1.45 Å and 1 N at 1.44 to 1.45 Å", "C6 and C7": "1 H at 1.08 Å, 1 N at 1.32 to 1.35 Å and 1 C at 1.37 to 1.40 Å (N–C–C 120 to 124°)", "C8": "3 N (1 at 1.32, 1 at 1.35 and 1 at 1.37 Å)", "C10": "1 O at 1.25 Å and 2 C at 1.45 Å", "H1, H2, H3, H5 and H6": "1 C at 1.08 Å", "H4": "1 N at 1.03 Å, facing 1 N at 1.86 Å (N–H···N 177°)", "H7": "1 N at 1.04 Å, facing 1 O at 1.74 Å (N–H···O 144°)", "H8": "1 N at 1.02 Å, facing 1 O at 1.89 Å (N–H···O 138°)", "O1, O2, O3, O4, O6 and O7": "1 N at 1.22 to 1.24 Å", "O5": "1 C at 1.25 Å", "N1": "2 C at 1.32 and 1.35 Å (118° apart)", "N2, N3 and N6": "2 O at 1.22 to 1.24 Å (123 to 124° apart) and 1 C at 1.44 to 1.45 Å", "N4": "1 H at 1.04 Å and 2 C at 1.35 and 1.37 Å (C–N–C 121°)", "N5": "2 H at 1.02 and 1.03 Å (122° apart) and 1 C at 1.32 Å"}, "lowest_mixture_of_other_formulas": [{"formula": "C3H3O3N3", "space_group": "C2/c", "share_of_atoms": 0.71, "formation_energy_eV_per_atom": -0.711, "structure_is_from": "the Materials Project"}, {"formula": "NH4HCO3", "space_group": "Pccn", "share_of_atoms": 0.161, "formation_energy_eV_per_atom": -0.965, "structure_is_from": "the Materials Project"}, {"formula": "C", "share_of_atoms": 0.129}], "energy_above_that_mixture_meV_per_atom": 488}, "measured": ["Measured at 173 K: a = 5.880 Å, b = 8.003 Å, c = 13.811 Å, α = 88.02°, β = 82.32° and γ = 88.74° (Narayana et al., Acta Crystallographica E, 2008; COD 2216872). The relaxed volume is 6.7% smaller. In the measured cell, the relaxed fractional coordinates put every atom within 0.23 Å of its measured place."], "notes_on_the_results": {"notes": ["DFT reaches this structure both by itself and after a learned potential has taken the relaxation's first steps. No distortion of lower symmetry was looked for, except any that an order of spins or orbitals brings, so the crystal may be unstable against one.", "Its volume ends 7% smaller than in the measured structure from which it began. The calculation leaves out thermal and zero-point expansion.", "The strongest bonds, judged by their lengths, form separate C₆H₂O₇N₃ and C₄H₆N₃ groups, and the shortest contact between those is H–O at 1.74 Å. Between atoms other than H it is O–N at 2.65 Å.", "No moments survive from a start with parallel spins.", "The band gap is indirect, from the zone-boundary point k = (0, 0.5, 0) to the zone-boundary point k = (0.5, 0, 0.5). The least direct gap lies at the zone-boundary point k = (0, 0.5, 0). Here k is in the reciprocal axes of the conventional cell.", "In our tests on crystals of molecules, so narrow a gap in r²SCAN+rVV10 was typically 25 to 40% narrower than HSE06's, which may itself be too narrow."]}, "run_times": {"relaxation_and_ground_state": ["The learned potential PET-MAD, first guess at the structure, which DFT may not use (62 atoms): 45 s on 4 vCPUs (Intel Xeon).", "r²SCAN+rVV10 single point, 2 runs (62 atoms, spin-polarised): 12 s (18 k-points) and 24 s (16 k-points) on 16 vCPUs.", "r²SCAN+rVV10 relaxation, 5 runs (62 atoms): from 16 s (12 k-points, 9 steps) to 77 s (16 k-points, 14 steps) on 16 vCPUs, summing to 2.7 min.", "r²SCAN+rVV10 single point with band energies, 2 runs (62 atoms, 16 k-points): 16 s (bands at 44 k-points) and 22 s (bands at 71 k-points) on 16 vCPUs (AMD EPYC).", "Together these used 66 vCPU-minutes."]}}